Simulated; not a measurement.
{"formula": "CuF3", "space_group": "Im-3", "property": "altermagnetism and spin splitting", "method": {"name": "r²SCAN", "program": "dft", "known_error": "Its classing of a given order agreed with a second analysis for all 137 antiferromagnets in our tests, so it is as sure as the calculated order and structure."}, "notes": ["In the calculated order, spins are opposed in all of the Cu–Cu pairs at 3.60 Å and in none at 5.09 Å. The real crystal's pattern can be another.", "The remaining notes are on the crystal's structure and ground state.", "r²SCAN can choose the wrong magnetic order, or give one to a crystal that really has none."], "caution": "The crystal's structure or ground state is in some doubt; see the notes after the results.", "structure": {"cell": {"a": 7.2}, "sites": [["Cu", "8c", 0.25, 0.25, 0.25], ["F", "24g", 0, 0.1943, 0.297]], "relaxed_in": "r²SCAN", "starting_structure": "a calculated one from the Open Quantum Materials Database"}, "values": {"is_altermagnet": false, "largest_spin_moment_within_a_sphere_μB": 1.11, "best_other_order_less_best_altermagnet_meV_per_magnetic_atom": -66}, "ground_state": {"method": "r²SCAN", "program": "dft", "energy_above_hull_meV_per_atom": 12, "magnetic_order": "antiferromagnetic"}, "notes_on_the_results": {"notes": ["It isn't an altermagnet, since a translation takes one spin's atoms to the other's, which makes the two spins' bands the same at every k-point. Of the orders that were searched, the best altermagnet lies 66 meV per Cu higher. That compares the best order of each sort on the structure and k-points of the search's rougher runs, and so leaves out what each gains by relaxing.", "The remaining notes are on the crystal's structure and ground state.", "The crystal lies 12 meV per atom above another structure of this formula, one from our own calculations in space group R-3c.", "Without a U, the gap in r²SCAN of a compound with moments on an open d shell can be several times too narrow."]}}